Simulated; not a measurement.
{"formula": "SnSe", "space_group": "Pnma", "property": "relaxed structure and ground state", "method": {"name": "revPBE+D3", "program": "dft", "in_general": "The crystal is relaxed with density functional theory in a plane-wave PAW code, using revPBE+D3, with spin. That is revPBE, a GGA functional, with the D3(BJ) correction for dispersion forces. DFT starts from a learned potential's guess (PET-MAD or PET-OMat) where that lies near the starting structure, and from the starting structure too where the guess goes far. A few collinear magnetic orders are tried wherever a moment survives, and the relaxation keeps the starting symmetry unless such an order lowers it. All this is at 0 K, for perfectly ordered crystals, without zero-point energy, spin–orbit coupling or a Hubbard U."}, "values": {"volume_Å3_per_atom": 25.56, "density_g_per_cm3": 6.42, "formation_energy_eV_per_atom": -0.466, "band_gap_eV": 0.4, "least_direct_gap_eV": 0.42, "magnetic_order": "none"}, "structure": {"cell": {"a": 11.401, "b": 4.152, "c": 4.32}, "sites": [["Sn", "4c", 0.1168, 0.25, 0.0827], ["Se", "4c", 0.3574, 0.25, 0.0206]], "relaxed_in": "revPBE+D3", "starting_structure": "a calculated one from the Materials Project", "before_relaxation": {"space_group": "Pnma", "cell": {"a": 11.664, "b": 4.126, "c": 4.701}, "sites": [["Sn", "4c", 0.1188, 0.25, 0.1234], ["Se", "4c", 0.3514, 0.25, 0.0092]]}}, "notes_on_the_results": {"notes": ["Relaxed SnSe: space group Pnma, 8 atoms in the primitive cell, 25.56 Å³ per atom, 6.42 g/cm³", "Neighbours: Sn has 6 Se (3 at 2.76 to 2.82 and 3 at 3.21 to 3.42 Å) and 2 Sn at 3.45 Å [1 more Se at 3.94 Å]. Se has 6 Sn (3 at 2.76 to 2.82 and 3 at 3.21 to 3.42 Å).", "The strongest bonds, judged by their lengths, form layers, and the shortest contact between those is Sn–Se at 3.42 Å.", "Formation energy: −0.466 eV per atom, from white Sn (space group I4_1/amd; revPBE+D3 puts this form 96 meV per atom lower than grey Sn) and trigonal Se (space group P3_121).", "Magnetism: no moments survive from a start with parallel spins.", "Band gap (revPBE+D3): 0.40 eV, indirect, from a point near k = (0, 0, 0.35) to a point near k = (0.03, 0.32, 0). The least direct gap is 0.42 eV, at a point near k = (0, 0.31, 0). Here k is in the reciprocal axes of the conventional cell."]}, "run_times": {"this_calculation": ["revPBE+D3 single point (8 atoms, 40 k-points, spin-polarised): 22 s on 4 vCPUs (Intel Xeon).", "revPBE+D3 relaxation, 3 runs (8 atoms): from 66 s (196 k-points, 7 steps) to 98 s (100 k-points, 9 steps) on 4 vCPUs (Intel Xeon), summing to 4.0 min.", "revPBE+D3 single point with band energies, 4 runs (8 atoms, 120 k-points): from 18 s (bands at 22 k-points) to 39 s (bands at 129 k-points) on 4 vCPUs (Intel Xeon), summing to 1.9 min.", "s-dftd3, D3 dispersion energies at several volumes (8 atoms): 1 s on 4 vCPUs (AMD EPYC).", "Together these used 25 vCPU-minutes."]}}